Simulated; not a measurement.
{"formula": "CaIrZnAl", "space_group": "Cmc2_1", "property": "plasma frequency and Fermi velocity", "method": {"name": "r²SCAN", "program": "The DFT code and BoltzTraP2 26.3.1", "known_error": "In our tests on 28 metals, its plasma frequencies missed the measured ones by 13% in the median and were mostly too high, most of all in the magnets Fe and FeSn, at 1.7 and 2.6 times the measured."}, "notes": ["BoltzTraP2 interpolated the bands from 605 irreducible k-points. The sums over the Fermi surface are at 300 K, without spin–orbit coupling. The plasma frequency is Drude's, unscreened. All electrons are taken to have one mean free path λ, which isn't calculated. Correlations that make electrons heavier are left out."], "structure": {"cell": {"a": 4.059, "b": 10.615, "c": 7.301}, "sites": [["Ca", "4a", 0, 0.0548, 0], ["Ir", "4a", 0, 0.2226, 0.491], ["Zn", "4a", 0, 0.3435, 0.1881], ["Al", "4a", 0, 0.3228, 0.8061]], "relaxed_in": "r²SCAN", "starting_structure": "a calculated one from the Open Quantum Materials Database"}, "values": {"plasma_frequency_eV": 4.26, "rms_fermi_velocity_1e5_m_per_s": 5.21, "resistivity_times_mean_free_path_1e-16_ohm_m2": 16.4, "lowest_plasma_frequency_eV": 1.93, "highest_plasma_frequency_eV": 5.2, "resistivity_times_mean_free_path_along_best_axis_1e-16_ohm_m2": 11.0, "resistivity_times_mean_free_path_along_worst_axis_1e-16_ohm_m2": 54.3}, "ground_state": {"method": "r²SCAN", "program": "dft", "energy_above_hull_meV_per_atom": 86, "magnetic_order": "none"}, "notes_on_the_results": {"notes": ["The plasma frequency is 5.20 eV along c, 4.86 along a and 1.93 along b, with a root mean square of 4.26. On their own k-mesh, these sums have 0.50 states per eV and atom at the Fermi level.", "The resistivity times λ is 11.0 × 10⁻¹⁶ Ω m² along a, 13.5 along c and 54.3 along b, with a harmonic mean of 16.4."]}, "run_times": {"this_property": ["r²SCAN single point with band energies (8 atoms, 288 k-points, bands at 102 k-points): 40 s on 4 vCPUs (Intel Xeon).", "r²SCAN single point with band energies, 4 runs (8 atoms, 288 k-points): from 11 s (bands at 320 k-points) to 35 s (bands at 605 k-points) on 16 vCPUs, summing to 91 s.", "BoltzTraP2, band interpolation and Boltzmann transport, 3 runs (8 atoms, 5 bands): from 4 s (102 irreducible k-points) to 5 s (605 irreducible k-points) on 4 vCPUs (AMD EPYC), summing to 13 s.", "Together these used 28 vCPU-minutes."]}}